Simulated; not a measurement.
{"formula": "U2Co2Al", "space_group": "P4/mbm", "property": "surface energy and work function", "of": {"face": "(1 0 0)", "termination": "half a plane of Al, with Co at 0.99 Å beneath it as cut"}, "method": {"name": "r²SCAN on a slab", "program": "dft", "known_error": "In our r²SCAN tests on four faces of Fe and Ni, work functions were 0.25 to 1.0 eV too low, and Fe's mean surface energy matched measurement; other magnets' are untested."}, "notes": ["The slab was started in the crystal's magnetic order, and no other was tried at the face.", "Its f electrons can settle in other orbitals than the crystal's, which isn't checked directly. In our tests that moved a metal's surface energy by about 0.1 J/m², and made an oxide's far too high.", "The surface stress is rough: in our test on one face of a metal, it went from 0.8 to 1.9 N/m with the mesh and the thickness.", "The moments are sizes, for each element's outermost atoms, however deep those lie. Each is within a sphere whose radius is about 0.4 of its atom's shortest bond, so a change in that bond at the face changes the value by that alone.", "The cut leaves half of one plane on each side, and a face that ends in a whole plane can have very different values.", "The slab is bare and stoichiometric. A learned potential (PET-OMat) chose its cut and starting positions, from which r²SCAN relaxed it. A reconstruction may have been missed, and no other thickness was tried.", "The values leave out spin–orbit coupling.", "The remaining notes are on the crystal's structure and ground state.", "r²SCAN puts the magnetic metals Cr, Fe and Co too low in energy beside many of their compounds, so one that has been made can seem unstable, most of all where that element is among its competing phases.", "A partly filled 5f shell has several states in r²SCAN, and a calculation can end in one that is up to 0.1 eV per atom above the lowest, with another gap and another ranking of the magnetic orders. In our tests, r²SCAN's volumes for metals with moments on uranium ran from 4% too small to 7% too large.", "DFT can miss strong correlation in the 5f bands of uranium, so the real states at the Fermi level may be quite different.", "r²SCAN can give a metal moments that are too large, or that the real one lacks, and can choose the wrong order."], "caution": "The crystal's structure or ground state is in some doubt; see the notes after the results.", "values": {"surface_energy_J_per_m2": 1.68, "work_function_eV": 3.91, "tensile_surface_stress_averaged_over_directions_N_per_m": 1.9, "outer_atoms_move_out_from_slab_middle_A": {"Al": -0.13}, "moment_within_spheres_of_topmost_atoms_μB": {"Co": {"least": 0.55, "greatest": 1.19}, "U": 1.87}, "their_moment_within_spheres_in_the_crystal_μB": {"Co": 0.63, "U": 1.59}}, "structure": {"cell": {"a": 6.923, "c": 3.584}, "sites": [["U", "4g", 0.1665, 0.6665, 0], ["Co", "4h", 0.3572, 0.8572, 0.5], ["Al", "2b", 0, 0, 0.5]], "relaxed_in": "r²SCAN", "starting_structure": "a calculated one from the Materials Project", "slab": {"atoms": 40, "thickness_A": 13.8, "surface_cell": {"a": 3.58, "b": 13.85, "gamma": 90.0}}}, "ground_state": {"method": "r²SCAN", "program": "dft", "energy_above_hull_meV_per_atom": 118, "magnetic_order": "ferrimagnetic"}, "notes_on_the_results": {"notes": ["The cut breaks 16.1 U–Al (3.14 Å), 16.1 U–Co (2.80 Å), 8.1 Co–Al (2.66 Å), 4.0 Co–Co (2.80 Å) and 4.0 U–U (3.26 Å) bonds per nm², for the two new faces together.", "Another cut of this face gives 1.69 J/m², as the mean of its two sides.", "The remaining notes are on the crystal's structure and ground state.", "The ground state's moments on uranium are the spins alone, without the orbital moments that spin–orbit coupling brings. The real moments on uranium, and their order, may be quite different, and in many such metals they vanish.", "Spin–orbit coupling takes the ground state's density of states at the Fermi level from 0.82 to 1.12 per eV per atom. So large a change may come from a sharp peak, and is then unreliable."]}, "run_times": {"this_property": ["The learned potential PET-OMat, first guess at the structure, which DFT may not use (10 atoms): 15 s on 4 vCPUs (AMD EPYC).", "The learned potential PET-OMat, screening and relaxations of candidate slabs, 3 runs (at most 96 atoms): from 41 s (1 face) to 2.5 min (12 faces) on 16 vCPUs, summing to 4.2 min.", "r²SCAN relaxation in a fixed cell, 6 runs (spin-polarised, cell with vacuum): from 3.2 min (40 atoms, 33 k-points, 7 steps) to 8.9 min (50 atoms, 24 k-points, 6 steps) on 16 vCPUs, summing to 32 min.", "r²SCAN single point, 11 runs (spin-polarised): from 52 s (10 atoms, 1,280 k-points) to 6.7 min (60 atoms, 48 k-points, cell with vacuum) on 16 vCPUs, summing to 34 min.", "Together these used 19 vCPU-hours.", "These runs were for 6 cuts of its faces together."]}}